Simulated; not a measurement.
{"formula": "Li2TaNbO6", "space_group": "R3", "property": "lattice thermal conductivity", "of": {"temperature_K": 600}, "method": {"name": "the phonons' Boltzmann equation with three-phonon, four-phonon and isotope scattering, and wave-like tunnelling between branches, on forces from r²SCAN", "program": "The DFT code, phono3py 4.13 and FourPhonon 1.3, with our own scripts for the force constants", "known_error": "In our test of r²SCAN near 300 K on 7 crystals with such strongly damped phonons, it was typically a factor of 1.4 from the measured value, and mostly too low."}, "notes": ["The conductivity is the ordered model's. Scattering by disorder is left out, so the disordered alloy's may be several times lower, above all where it mixes unlike masses.", "The conductivity is a mean over directions, for the perfect lattice as it is at 0 K, whether or not that survives to this temperature.", "The force constants were fitted to the forces in 142 randomly displaced supercells, with Born charges found by perturbation theory with r²SCAN.", "The strongest bonds set the cubic forces' share, which says little of a loosely held atom.", "The carriers' medians are weighted by the heat that each mode carries, and that of the free path needn't be the product of the other two. These medians follow whichever modes still carry the heat, so more scattering can raise them.", "Branches are counted from the lowest at each wavevector.", "The phonons' mesh has 1,089 wavevectors, and a listed mode's share of the heat is that of all its equivalent wavevectors together. The modes nearest Γ also stand for the longer waves that the mesh misses, so their shares, and those of the lowest frequencies, depend on the mesh.", "Tunnelling between branches is in the conductivity, and is left out of the shares of the heat and of the medians. Tunnelling isn't calculated again for any figure in grains, with one isotope or without four-phonon scattering.", "The grains' walls are taken to scatter every phonon.", "Wavevectors q are in the reciprocal axes of the conventional cell.", "The values leave out spin–orbit coupling.", "The remaining notes are on the crystal's structure and ground state.", "In a wide-gap oxide of Ti, V, Nb, Ta, Mo or W, the gap in r²SCAN is typically 0 to 15% below the measured edge of absorption, by our tests."], "caution": "Some of these results are doubtful; see the notes after them.", "structure": {"cell": {"a": 5.136, "c": 13.84}, "sites": [["Li", "3a", 0, 0, 0], ["Li", "3a", 0, 0, 0.4965], ["Ta", "3a", 0, 0, 0.7152], ["Nb", "3a", 0, 0, 0.2159], ["O", "9b", 0.0456, 0.3437, 0.7814], ["O", "9b", 0.0466, 0.7029, 0.2817]], "relaxed_in": "r²SCAN", "starting_structure": "an ordered model of a disordered alloy, made by putting other elements into a structure from the Materials Project or the Crystallography Open Database and relaxing it with the learned potential PET-OMat"}, "values": {"conductivity_W_per_m_K": 2.7, "conductivity_by_axis_W_per_m_K": {"a": 2.4, "b": 2.4, "c": 3.1}, "isotopically_pure_conductivity_W_per_m_K": 2.7, "conductivity_in_100_nm_grains_W_per_m_K": 2.4, "lattice_thermal_diffusivity_mm2_per_s": 0.74, "isochoric_heat_capacity_MJ_per_m3_K": 3.62, "heat_carriers": {"median_free_path_nm": 8.5, "median_speed_km_per_s": 3.3, "median_lifetime_ps": 2.3, "percent_of_heat_capacity_that_carries_half_the_heat": 0.83}, "frequency_below_which_heat_is_carried_cm-1": {"50%": 77, "90%": 283}, "percent_of_heat_by_frequency_cm-1": {"0 to 50": 24, "50 to 100": 43, "100 to 150": 18, "150 to 200": 4, "200 to 250": 1, "250 to 300": 1, "300 to 350": 1, "350 to 400": 1, "400 to 450": 2, "450 to 500": 1, "over 500": 5}, "percent_of_heat_by_branch": {"1": 24, "2": 31, "3": 29, "4": 1, "5": 2, "6": 1, "7 to 30": 12}, "modes_that_carry_the_most_heat": [{"branch": 3, "at": "q = (1/11, 0, 0)", "equivalent_wavevectors": 6, "frequency_cm-1": 43, "speed_km_per_s": 6.2, "lifetime_ps": 7.3, "percent_of_heat": 5.0}, {"branch": 2, "at": "q = (1/11, 0, 0)", "equivalent_wavevectors": 6, "frequency_cm-1": 27, "speed_km_per_s": 4.2, "lifetime_ps": 12, "percent_of_heat": 3.8}, {"branch": 3, "at": "q = (0, 0, 1/3)", "equivalent_wavevectors": 2, "frequency_cm-1": 53, "speed_km_per_s": 6.3, "lifetime_ps": 11, "percent_of_heat": 3.7}, {"branch": 1, "at": "q = (1/11, 0, 0)", "equivalent_wavevectors": 6, "frequency_cm-1": 24, "speed_km_per_s": 3.6, "lifetime_ps": 13, "percent_of_heat": 2.9}, {"branch": 3, "at": "q = (0, 1/11, 1/3)", "equivalent_wavevectors": 6, "frequency_cm-1": 69, "speed_km_per_s": 6.2, "lifetime_ps": 3.6, "percent_of_heat": 2.6}, {"branch": 2, "at": "q = (0, 1/11, 1/3)", "equivalent_wavevectors": 6, "frequency_cm-1": 39, "speed_km_per_s": 3.5, "lifetime_ps": 11, "percent_of_heat": 2.5}, {"branch": 3, "at": "q = (1/11, 0, 1/3)", "equivalent_wavevectors": 6, "frequency_cm-1": 66, "speed_km_per_s": 5.7, "lifetime_ps": 3.9, "percent_of_heat": 2.4}, {"branch": 2, "at": "q = (1/11, 0, 1/3)", "equivalent_wavevectors": 6, "frequency_cm-1": 40, "speed_km_per_s": 3.7, "lifetime_ps": 8.1, "percent_of_heat": 2.0}], "heat_capacity_weighted_anharmonic_linewidth_percent_of_frequency": 7.3, "that_linewidth_without_four_phonon_scattering_percent": 4.4, "cubic_forces_at_classical_thermal_displacements_percent_of_harmonic": 22, "four_phonon_percent_of_heat_carrying_phonons_scattering": 12, "tunnelling_percent_of_conductivity": 26}, "ground_state": {"method": "r²SCAN", "program": "dft", "energy_above_hull_meV_per_atom": 2, "magnetic_order": "none"}, "notes_on_the_results": {"notes": ["The conductivity would be 12% higher without four-phonon scattering, and unchanged in the relaxation-time approximation.", "Our own correction for the longest sound waves, which phono3py's mesh samples poorly, gives 9% of the conductivity.", "At 600 K its phonons are strongly damped. Heat then also shifts their frequencies, which is left out, and can change the value by a third or more.", "A separate calculation of its harmonic spectrum, by frozen waves, found no imaginary mode at its own wavevectors."]}, "run_times": {"this_property": ["Drawing of randomly displaced supercells: 2 s on 4 vCPUs (AMD EPYC).", "r²SCAN single point, 124 runs: from 8 s (30 atoms, 12 k-points) to 23 s (50 atoms, 9 k-points) on 4 vCPUs (AMD EPYC), summing to 30 min.", "r²SCAN single point, 22 runs (50 atoms, 12 k-points): 6 to 12 s each on 16 vCPUs (AMD EPYC), summing to 3.5 min.", "r²SCAN DFPT permittivity and Born charges with their ground state (10 atoms, 98 k-points, 98-point k-mesh for the density and further k-points of its own for the field's response): 8 s on 16 vCPUs (AMD EPYC).", "phono3py and FourPhonon, phonon Boltzmann transport with three-phonon scattering and randomly sampled four-phonon processes, after a fit of force constants to given forces (10 atoms, 1,089 three-phonon q-points): 3.4 min on 16 vCPUs (AMD EPYC).", "Together these used 3.9 vCPU-hours."]}}